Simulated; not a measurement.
{"formula": "GaN", "space_group": "P6_3mc", "property": "point defect", "of": {"defect": "interstitial H"}, "method": {"name": "HSE06 supercell at one k-point, with the atoms relaxed from where r²SCAN left them after a search in PBEsol, and corrected for its size, with r²SCAN's changes of energy in a larger supercell of 140 atoms", "program": "VASP 6.6.1, with our DFT code for the band gap and the permittivities, and pydefect 0.10.1 for the correction", "known_error": "Hydrogen's levels were 0.09 eV from measured ones on average in eight semiconductors, though in wide gaps it came out deep where a shallow state is also seen; those tests had no larger supercell and no relaxation in the hybrid."}, "notes": ["Charges from +1 to −1 were calculated, in a supercell of 72 atoms whose images lie 9.5 Å apart. There, at one mean-value k-point, away from Γ, VASP relaxed 13 defect structures with PBEsol, and then, with r²SCAN, the best at each charge that the defect held. A relaxation stops, often at its first step in the second functional, once it is predicted to gain under 4 meV more in the first or 8 meV in the second, and that gain is counted. One that runs out of steps may have up to 50 meV left. The size correction (after Kumagai and Oba) uses a static permittivity of 9.6 to 10.6 by axis.", "Only the nearest neighbours are listed, so longer bonds may be left out.", "The remaining notes are on the crystal's structure and ground state.", "The gap in r²SCAN is typically 20 to 30% too narrow, by our tests."], "caution": "Some of these results are doubtful; see the notes after them.", "values": {"host_band_gap_eV": 3.2, "stable_charges": [1, -1], "transition_levels": [{"charges": "+1/-1", "above_valence_band_eV": 2.81, "below_conduction_band_eV": 0.39}]}, "structure": {"cell": {"a": 3.183, "c": 5.183}, "sites": [["Ga", "2b", "1/3", "2/3", 0], ["N", "2b", "1/3", "2/3", 0.3768]], "relaxed_in": "r²SCAN", "starting_structure": "a calculated one from the Materials Project"}, "ground_state": {"method": "r²SCAN", "program": "our DFT code", "energy_above_hull_meV_per_atom": 0, "magnetic_order": "none"}, "notes_on_the_results": {"notes": ["VASP then relaxed the perfect cell and three of the defect's structures in HSE06, on the same lattice. The perfect cell's atoms hardly moved. The valence-band top is the perfect cell's highest level, moved by r²SCAN's step from its k-point to the true top, and the gap of 3.2 eV is HSE06's by our DFT code.", "With r²SCAN, VASP also relaxed the states that are stable or nearly so in a larger supercell, of 140 atoms whose images lie 12.2 Å apart, and corrected them likewise. That changed their energies by −0.01 eV at +1, 0.00 eV at 0 and −0.04 eV at −1. HSE06 wasn't run in that cell, and its energies at those charges are given the same changes.", "As the Fermi level rises through the gap, the defect's charge goes from +1 to −1. (+1/−1) lies 2.81 eV above the valence-band top and 0.39 eV below the conduction-band bottom. It takes more than one electron at once (negative U), and there the charge 0 lies 0.36 eV higher by a hydrogen-like estimate.", "Counting from the valence-band top, the study from r²SCAN's energies, in the same gap, has (+1/−1) at 2.68 eV.", "At a charge of +1, it has 1 N at 1.03 Å. At a charge of −1, it has 3 Ga at 1.84 Å.", "The defect's own relaxation in HSE06 gained 0.00 eV at +1, 0.00 eV at 0 and 0.00 eV at −1.", "From H₂ gas at 1000 K and 1 bar, whatever else that would form, H⁺ costs 0.20 eV with the Fermi level at the valence-band top.", "HSE06 often makes so wide a gap too narrow, by a few tenths of an eV or, in the widest, by over 2 eV, so levels may lie further from one edge or both than is given, and one just inside the true gap may be missed."]}, "run_times": {"this_property": ["Our DFT code, r²SCAN single point (4 atoms, 245 k-points): 5 s on 4 vCPUs (AMD EPYC).", "Our DFT code, HSE06 single point (4 atoms, 245 k-points): 9 s on 16 vCPUs (AMD EPYC).", "Our DFT code, r²SCAN single point with band energies (4 atoms, 486 k-points, bands at 4 k-points): 3 s on 4 vCPUs (AMD EPYC).", "Our DFT code, r²SCAN DFPT Γ-point phonons, permittivity and Born charges with their ground state (4 atoms, 486 k-points, 486-point k-mesh for the density and further k-points of its own for the field's response): 17 s on 4 vCPUs (AMD EPYC).", "pydefect, finite-size charge corrections, 17 runs: 1 to 3 s each on 4 vCPUs, summing to 34 s.", "Its runs, timed or not, include those on the perfect crystal, and the semilocal search for the defect's structures."]}}